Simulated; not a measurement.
{"formula": "MgZrIr2", "space_group": "Fm-3m", "property": "Bader charges", "method": {"name": "r²SCAN, with Bader's analysis of the density", "program": "our DFT code", "known_error": "In our tests on over 100 crystals, our DFT code's and VASP's mean charges of an element differed by 0.01 e in the median, and by about 0.3 e at most, in perchlorates, where our DFT code's match a calculation with all the electrons."}, "notes": ["A Bader charge is not an oxidation state: in a salt it's usually smaller, and in an alloy it also counts how the atoms share the space.", "Our own script averages the atoms' charges, and gives any maximum of the density on a bond between two like atoms of a non-metal or metalloid to those atoms.", "Electrons between the atoms, as in an electride, count as an atom's unless the density has a maximum there.", "The values leave out spin–orbit coupling."], "values": {"mean_charges_e": {"Mg": 1.62, "Zr": 1.8, "Ir": -1.71}, "mean_basin_volumes_Å3": {"Mg": 5.0, "Zr": 11.8, "Ir": 24.1}}, "structure": {"cell": {"a": 6.384}, "sites": [["Mg", "4a", 0, 0, 0], ["Zr", "4b", 0.5, 0.5, 0.5], ["Ir", "8c", 0.25, 0.25, 0.25]], "relaxed_in": "r²SCAN", "starting_structure": "a calculated one from the Open Quantum Materials Database"}, "ground_state": {"method": "r²SCAN", "program": "our DFT code", "energy_above_hull_meV_per_atom": 0, "magnetic_order": "none"}, "run_times": {"this_property": ["Our DFT code, r²SCAN single point with Bader charges (4 atoms, 15×15×15 k-mesh): 10 s on 4 vCPUs (AMD EPYC)."]}}